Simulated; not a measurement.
{"material": "amorphous Co₆₇B₂₄Si₉", "nominal_atomic_percent": {"B": 24.0, "Co": 67.0, "Si": 9.0}, "how_its_cells_were_made": "The learned potential PET-OMat-S 1.0 cooled 4 melts of about 100 atoms (starting temperature 2400 to 2700 K) at 67 to 75 K/ps, with its pressure corrected to DFT's, to 45% of their starting temperature, and then to 300 K in a few ps. VASP, in r²SCAN at one k-point, with collinear spin from a ferromagnetic start, then relaxed each glass's atoms and volume at 0 K. So fast a quench leaves more disorder than a real glass has, and the composition may really crystallise or unmix.", "cell": "Number 3 of 4. One cell's values scatter about the glass's.", "atoms_in_the_cell": {"B": 24, "Co": 66, "Si": 9}, "structure": {"method": "A learned potential's quench, relaxed in r²SCAN by VASP.", "cubic_cell_side_angstrom": 9.792, "positions_angstrom": {"B": [[3.69, 2.49, 3.1], [1.03, 7.73, 5.62], [8.11, 8.37, 7.88], [5.3, 1.35, 1.76], [4.1, 3.53, 9.48], [3.87, 5.55, 2.2], [6.63, 1.52, 8.51], [4.5, 8.21, 3.72], [7.64, 6.74, 0.84], [1.08, 5.45, 8.15], [8.39, 3.29, 3.28], [1.3, 0.15, 2.89], [6.89, 6.37, 4.06], [8.71, 3.22, 6.38], [0.69, 1.05, 8.26], [1.14, 1.09, 4.45], [9.65, 2.33, 9.3], [3.86, 1.11, 6.48], [6.45, 7.98, 6.84], [0.62, 2.86, 1.14], [2.42, 0.74, 0.95], [6.82, 3.96, 1.85], [7.73, 1.74, 6.96], [0.89, 4.99, 4.41]], "Co": [[4.15, 9.16, 7.45], [7.65, 4.89, 0.21], [4.34, 9.65, 0.58], [7.85, 9.56, 6.21], [1.77, 2.11, 2.55], [7.0, 6.76, 8.59], [6.28, 8.11, 4.82], [9.76, 1.27, 6.34], [1.88, 6.27, 0.06], [8.61, 4.75, 4.85], [6.55, 3.5, 6.32], [0.46, 5.83, 6.31], [5.87, 1.04, 6.62], [0.36, 0.72, 0.76], [5.76, 4.57, 8.29], [3.74, 2.18, 1.1], [8.44, 2.78, 1.12], [8.38, 7.24, 5.99], [8.17, 5.03, 7.35], [4.35, 9.72, 4.96], [9.68, 6.7, 1.29], [6.32, 9.2, 8.51], [5.72, 9.47, 2.73], [6.83, 2.05, 2.72], [7.65, 7.75, 2.68], [0.06, 6.79, 3.93], [0.21, 4.45, 9.71], [9.3, 1.43, 3.02], [2.3, 9.75, 8.8], [9.37, 6.66, 8.55], [2.34, 8.34, 3.9], [4.05, 7.52, 1.95], [4.5, 3.89, 4.74], [4.05, 5.39, 6.48], [6.36, 5.91, 6.02], [5.99, 2.9, 0.3], [0.28, 4.31, 2.58], [4.46, 1.52, 8.63], [6.56, 4.32, 3.88], [4.36, 5.59, 0.18], [4.88, 6.93, 7.86], [4.84, 3.86, 2.26], [7.85, 2.09, 4.92], [2.81, 4.49, 8.27], [2.58, 4.2, 3.53], [1.96, 8.59, 1.41], [8.27, 8.5, 0.21], [0.03, 9.22, 4.61], [7.97, 3.04, 8.48], [2.47, 4.23, 1.15], [6.05, 5.95, 1.91], [2.11, 9.64, 6.04], [4.31, 3.09, 6.91], [7.0, 0.73, 0.67], [1.92, 2.38, 9.42], [1.95, 6.31, 2.55], [8.56, 0.62, 8.5], [2.23, 1.94, 7.21], [2.22, 7.26, 7.44], [0.49, 3.01, 4.8], [2.89, 1.97, 4.84], [0.52, 3.54, 7.51], [2.37, 6.23, 5.0], [0.22, 8.8, 7.21], [4.73, 6.16, 3.98], [3.43, 0.35, 2.79]], "Si": [[9.5, 8.83, 2.26], [5.47, 1.87, 4.51], [7.62, 0.01, 3.87], [8.21, 5.51, 2.58], [4.09, 7.61, 5.74], [3.5, 7.79, 9.41], [0.66, 8.38, 9.42], [6.04, 8.1, 0.85], [2.24, 4.0, 5.96]]}}, "density": {"method": "The volume that VASP's r²SCAN gave after the learned potential's quench.", "known_error": "Against 31 measured amorphous metals it was 3% high on average, and its root-mean-square error in a change was 9%.", "g_per_cm3": 7.79}}